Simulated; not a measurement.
{"formula": "ScHf3C2Se2", "space_group": "P3m1", "property": "orbital make-up of the electronic states", "method": {"name": "r²SCAN, with Löwdin's projections of the states", "program": "our DFT code", "known_error": "In our tests on 61 crystals, our DFT code and VASP agreed within 0.05 eV on a centre and 1 point on a share nine times in ten, but another choice of orbitals often changes a share by 10 to 60% of itself, and typically moves a centre by 0.1 eV, or by 0.3 for an early metal's d and 0.7 for a metal's p."}, "notes": ["Our DFT code projects the states on free atoms' orbitals, made orthogonal by Löwdin's method, and our own script averages over energy, so counts and shares are approximate.", "A shell's centre is the mean energy of the middle 80% of its filled states, over all its element's atoms, and its marks are the means around their 10% and 90% points. Its count includes its share of the bonds, so a formally empty shell has one too.", "Energies are from the Fermi level, and states are counted down to −17 eV. A shell may have gaps between its marks, so its centre is a mean and needn't be a level. Weight in a distant band can pull a mark far out, and the centre too.", "Densities of states are of both spins, and are converged to about 5%, except beside narrow peaks and in dips. Those at the Fermi level are averaged over about 0.1 eV, so beside a steep edge they take in its tail.", "The rest of the states lies in shells that aren't named, such as most elements' outer s, or in no orbital, as between the atoms. Most metals' empty p shells aren't projected on, so their neighbours' counts and shares take in part of that weight.", "The d shell of Sc is wide enough to take in part of the neighbours' states, so its weight in the filled states and at the Fermi level can be too high.", "These states are calculated without spin–orbit coupling, which would split Hf 5d and Se 4p."], "values": {"filled_shells": {"Sc 3d": {"electrons_per_atom": 1.8, "centre_eV": -2.78, "lower_mark_eV": null, "upper_mark_eV": -0.3}, "Hf 5d": {"electrons_per_atom": 2.9, "centre_eV": null, "lower_mark_eV": null, "upper_mark_eV": -0.6}, "C 2p": {"electrons_per_atom": 3.4, "centre_eV": -3.39, "lower_mark_eV": -5.2, "upper_mark_eV": -2.3}, "Se 4p": {"electrons_per_atom": 4.6, "centre_eV": -4.6, "lower_mark_eV": -6.5, "upper_mark_eV": -2.4}}, "states_at_the_fermi_level_per_eV_per_atom": 0.32, "mean_states_per_eV_per_atom_in_ranges_from_the_fermi_level": {"−1.5 to 0 eV": 0.24, "−0.3 to 0 eV": 0.35, "0 to 0.3 eV": 0.23, "0 to 1.5 eV": 0.28}, "shares_at_the_fermi_level_percent": {"Hf 5d": 62, "Sc 3d": 24, "C 2p": 5, "Se 4p": 4, "the rest": 5}, "states_at_the_fermi_level_per_eV_per_atom_of_its_element": {"Sc 3d": 0.62, "Hf 5d": 0.53, "C 2p": 0.065, "Se 4p": 0.052}}, "structure": {"cell": {"a": 3.443, "c": 12.429}, "sites": [["Sc", "1a", 0, 0, 0], ["Hf", "1a", 0, 0, 0.3066], ["Hf", "1b", "1/3", "2/3", 0.4966], ["Hf", "1b", "1/3", "2/3", 0.8079], ["C", "1c", "2/3", "1/3", 0.402], ["C", "1c", "2/3", "1/3", 0.8989], ["Se", "1a", 0, 0, 0.6518], ["Se", "1b", "1/3", "2/3", 0.1548]], "relaxed_in": "r²SCAN", "starting_structure": "a calculated one from the Open Quantum Materials Database"}, "ground_state": {"method": "r²SCAN", "program": "our DFT code", "energy_above_hull_meV_per_atom": 62, "magnetic_order": "none"}, "notes_on_the_results": {"notes": ["Part of Hf 5d lies far down, among the s bands, which pull its lower mark down to −10.2 eV, and can pull its centre too, which comes out at −3.85 eV, so neither is given as a value.", "Part of Sc 3d lies far down, among the s bands, which pull its lower mark down to −8.4 eV, so that isn't given as a value.", "Within 1.5 eV of the Fermi level the density of states, per eV and atom and averaged over about 0.1 eV, is highest (0.46) at +1.35 eV. Within 1.5 eV of the Fermi level it is lowest (0.14) at −1.10 eV."]}, "run_times": {"this_property": ["Our DFT code, r²SCAN single point with density of states (8 atoms, 432 k-points, 2,904-point k-mesh for the density of states): 19 s on 16 vCPUs (AMD EPYC)."]}}